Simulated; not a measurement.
{"formula": "BaSr4Au2O8", "space_group": "I4/mmm", "property": "point defect", "of": {"defect": "Ba vacancy"}, "method": {"name": "r²SCAN supercell at one k-point, searched from several starting structures in PBEsol, corrected for its size, and set against HSE06's band edges", "program": "VASP 6.6.1, with our DFT code for the band edges and the permittivity, and pydefect 0.10.1 for the correction", "known_error": "This sort of defect wasn't checked systematically, but donors' levels deeper than 0.1 eV were 0.4 eV from measured ones on average, and anion vacancies' 0.6 eV, and localised holes were up to 0.8 eV too deep; formation energies were 0.5 eV off for Schottky and Frenkel pairs, nearly all in halides, and a like calculation of neutral oxygen vacancies was 0.8 eV off."}, "notes": ["Charges from +2 to −2 were calculated, in a supercell of 60 atoms whose images lie 10.7 Å apart. There, at one mean-value k-point, away from Γ, VASP relaxed 16 defect structures with PBEsol, and then, with r²SCAN, the best at each charge that the defect held. A relaxation stops, often at its first step in the second functional, once it is predicted to gain under 4 meV more in the first or 8 meV in the second, and that gain is counted. One that runs out of steps may have up to 50 meV left. The size correction (after Kumagai and Oba) uses a static permittivity of 12.4 to 13.4 by axis.", "At a charge of 0 or above, the vacancy's holes can bond the anions around it in many ways. So further starting structures brought those anions together, or moved one towards the empty site. The most promising new structures, if any, were also relaxed in r²SCAN, and count where it finds them clearly lower. A still lower one isn't ruled out.", "The remaining notes are on the crystal's structure and ground state.", "In our tests on compounds of Rh, Ir, Pd, Pt or Au with oxygen or a halogen, the gap in r²SCAN was typically 30 to 50% narrower than HSE06's, which may itself be too wide."], "caution": "Some of these results are doubtful; see the notes after them.", "values": {"host_band_gap_eV": 3.02, "stable_charges": [0, -1, -2], "further_charges_may_be_stable": true, "transition_levels": [{"charges": "0/-1", "above_valence_band_eV": null, "below_conduction_band_eV": null}, {"charges": "-1/-2", "above_valence_band_eV": 0.81, "below_conduction_band_eV": 2.21, "kind": "hole localised at the defect"}], "formation_energy_with_fermi_level_at_valence_band_top_eV": {"0": null, "-1": 3.32, "-2": 4.13}, "formation_energy_with_fermi_level_in_mid_gap_eV": 1.11, "growth_for_these_energies": {"favours_the_defect": "most", "chemical_potentials_from_elements_at_0_K_eV": {"Ba": -4.66}, "in_equilibrium_with": ["elemental Au", "O₂ gas at 1000 K and 1 bar", "solid SrO from the Materials Project"]}, "opposite_growth": {"chemical_potentials_from_elements_at_0_K_eV": {"Ba": -4.64}, "in_equilibrium_with": ["elemental Au", "solid SrO from the Materials Project", "solid Ba₂AuO₃ (structure by analogy)"], "adds_to_formation_energy_eV": 0.02}, "unpaired_electrons": {"-1": 1, "-2": 0}}, "structure": {"cell": {"a": 8.434, "c": 6.584}, "sites": [["Ba", "2a", 0, 0, 0], ["Sr", "8h", 0.2784, 0.2784, 0], ["Au", "4d", 0, 0.5, 0.25], ["O", "16n", 0, 0.2603, 0.2432]], "relaxed_in": "r²SCAN", "starting_structure": "a calculated one, made by putting other elements into a structure from the Materials Project or the Crystallography Open Database and relaxing it with the learned potential PET-OMat"}, "ground_state": {"method": "r²SCAN", "program": "our DFT code", "energy_above_hull_meV_per_atom": 0, "magnetic_order": "none"}, "notes_on_the_results": {"notes": ["Aligned by the mean electrostatic potential, HSE06's valence-band top lies 0.87 eV below r²SCAN's, and its conduction-band bottom 0.40 eV above r²SCAN's, whose gap is 1.74 eV with the supercell's settings. These values leave out spin–orbit coupling, which narrows the ground state's gap by 0.04 eV. Unless it is said below, a deep level stays put while those edges move, so its depth changes by that edge's shift.", "The level (0/−1) isn't given: a further hole may well be held like the one before it, but this method can't show how deeply. At the level (−1/−2) the hole is localised on and around one O (one with 1 Au and 4 Sr neighbours). Its energy is taken from the orbital that it empties, in the distorted cell with that orbital filled, since r²SCAN would spread it out, and moves with the valence-band top from r²SCAN to HSE06. In our tests holes that spread this far over their neighbours came out 0.2 to 0.3 eV too deep in a cell of the usual size. It isn't known whether the defect can turn positive.", "At a charge of −2, its 8 nearest O (at first 2.72 Å away) move about 0.05 Å outwards. At a charge of −1 the defect has the localised hole. 30% of its orbital is on one O, with 28% on one Au and 25% on another O nearby. The first O's bond to Au, of 2.01 Å, shortens by 0.08 Å, and its 4 bonds to Sr, of 2.51 to 2.63 Å, lengthen by between 0.08 and 0.10 Å.", "At a charge of 0 it or the atoms near it can rearrange, but the best such structure that was found misses being stable by 0.26 eV where it comes nearest: its 8 nearest O (at first 2.72 Å away) move by up to 0.1 Å outwards and 0.4 Å inwards, and two O have formed a bond of 1.55 Å.", "The following capture's numbers are only for information, and aren't settled, since the carrier is loosely trapped, and in GaN such a one's emission came out 0.8 eV too low. At a charge of −1 the defect can capture an electron from the conduction-band bottom, which frees 2.21 eV. The atoms then move, by 2.5 amu^½ Å in mass-weighted distance, and give 0.69 eV to phonons, so the emission peaks at 1.51 eV. Of that relaxation, 0.30 eV is the correction for the cell's size, mostly for the ions' polarisation beyond it. The motion and its forces are only those within the cell. By the forces that set off that motion, the phonons' mean energy is 55 meV, and so the Huang–Rhys factor is 13. That makes the band 0.46 eV wide at half its height in the cold, and 0.52 eV at 300 K. The two states' parabolas cross 0.83 eV up, which is the classical barrier to capture without light. Any error in HSE06's gap passes into these energies.", "These further numbers aren't settled. By r²SCAN's own states, at 0 and −2, without the trapped one, (0/−2) lies 0.33 eV above the valence-band top.", "By this method a hole also traps itself in the perfect crystal, by perhaps 0.27 eV, so no more than the rest of its depth binds it to the defect.", "These numbers aren't settled, and are only for information. With the Fermi level at the valence-band top, the formation energy came out at 3.20 eV or less at a charge of 0. A bound isn't a run's energy, but that of the next charge with a weakly bound carrier added.", "O₂ is taken as no richer than at 1000 K and 1 bar, and all else is at 0 K. With the Fermi level less than 0.95 eV below the conduction-band bottom its energy is below zero, so it would form until it had pushed the Fermi level back.", "HSE06 often makes so wide a gap too narrow, by a few tenths of an eV or, in the widest, by over 2 eV, so levels may lie further from one edge or both than is given, and one just inside the true gap may be missed. The edges' error also passes into the formation energies of charged states, and of those with a shallow or localised carrier."]}, "run_times": {"this_property": ["Our DFT code, r²SCAN single point (15 atoms, 45 k-points): 9 s on 4 vCPUs (Intel Xeon).", "Our DFT code, HSE06 single point with band energies (15 atoms, 45 k-points, bands at 1 k-point): 44 s on 16 vCPUs (AMD EPYC).", "Our DFT code, r²SCAN single point with band energies (15 atoms, 5×5×5 k-mesh, bands at 4 k-points): 12 s on 4 vCPUs (Intel Xeon).", "Our DFT code, r²SCAN DFPT Γ-point phonons, permittivity and Born charges with their ground state (15 atoms, 4×4×4 k-mesh, further k-points of its own for the field's response): 43 s on 16 vCPUs (AMD EPYC).", "pydefect, finite-size charge corrections, 16 runs: 2 to 3 s each on 4 vCPUs (AMD EPYC), summing to 40 s.", "Its runs, timed or not, include those on the perfect crystal, and any on an element, but not those behind its hull of competing phases."]}}